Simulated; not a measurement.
{"formula": "Y3MnAlS7", "space_group": "P6_3", "property": "electric field gradients and quadrupole couplings", "method": {"name": "r²SCAN", "program": "dft", "known_error": "In our tests on 74 crystals, none a known magnet or with a U, 83 quadrupole couplings lay typically 10% from the measured ones, but small ones can be far off, and in four salts with nearly degenerate d orbitals Fe's Mössbauer splittings were mostly 1.6 to 3 times too large."}, "notes": ["The gradients are for atoms at rest. Vzz is the tensor's principal value of largest size. A coupling is the size of eQVzz/h, for the isotope's tabulated quadrupole moment Q (Stone, IAEA, INDC(NDS)-0833, 2021). A site's number counts its element's sites in the structure's order.", "The gradients are those of the magnetic state, whose order, uneven filling of the orbitals or slight distortion can give a site a gradient or an asymmetry that the structure's symmetry forbids. Where it makes a site's atoms differ, the largest is given. An NQR line leaves out the hyperfine field of that order, which would split it.", "The remaining notes are on the crystal's structure and ground state.", "r²SCAN can choose the wrong magnetic order, or give one to a crystal that really has none."], "caution": "The crystal's structure or ground state is in some doubt; see the notes after the results.", "structure": {"cell": {"a": 9.683, "c": 6.148}, "sites": [["Y", "6c", 0.1514, 0.3799, 0], ["Mn", "2a", 0, 0, 0.3217], ["Al", "2b", "1/3", "2/3", 0.4241], ["S", "2b", "1/3", "2/3", 0.7875], ["S", "6c", 0.0934, 0.5733, 0.2679], ["S", "6c", 0.1043, 0.2425, 0.5876]], "relaxed_in": "r²SCAN", "starting_structure": "a calculated one from the Materials Project"}, "values": {"sites": {"Y": {"Vzz_1e21_V_per_m2": -5.52, "asymmetry": 0.1}, "Mn": {"Vzz_1e21_V_per_m2": -0.141, "asymmetry": 0.0, "isotope": "55Mn", "quadrupole_coupling_size_MHz": 1.13, "highest_NQR_line_MHz": 0.338}, "Al": {"Vzz_1e21_V_per_m2": -0.28, "asymmetry": 0.0, "Vzz_axis": "along c (towards a neighbouring S)", "isotope": "27Al", "quadrupole_coupling_size_MHz": 0.994, "highest_NQR_line_MHz": 0.298}, "S1": {"Vzz_1e21_V_per_m2": 4.51, "asymmetry": 0.0, "isotope": "33S", "quadrupole_coupling_size_MHz": 7.57, "highest_NQR_line_MHz": 3.79}, "S2": {"Vzz_1e21_V_per_m2": 2.34, "asymmetry": 0.21, "isotope": "33S", "quadrupole_coupling_size_MHz": 3.92, "highest_NQR_line_MHz": 1.98}, "S3": {"Vzz_1e21_V_per_m2": 1.81, "asymmetry": 0.63, "isotope": "33S", "quadrupole_coupling_size_MHz": 3.03, "highest_NQR_line_MHz": 1.61}}}, "ground_state": {"method": "r²SCAN", "program": "dft", "energy_above_hull_meV_per_atom": 12, "magnetic_order": "antiferromagnetic"}, "notes_on_the_results": {"notes": ["By Löwdin's projections, Al's p orbital along the axis of Vzz holds 0.57 electrons, and the two across it 0.54 each on average. These counts move charge from anions to cations, so they compare only between sites with like neighbours, and to about 0.03 electron. In our tests an imbalance of under 0.2 electron followed the gradient poorly.", "The remaining notes are on the crystal's structure and ground state.", "Without a U, the gap in r²SCAN of a compound with moments on an open d shell can be several times too narrow."]}, "run_times": {"this_property": ["r²SCAN single point with electric field gradients (24 atoms, 96 k-points, spin-polarised): 38 s on 16 vCPUs (AMD EPYC).", "r²SCAN single point (24 atoms, 96 k-points, spin-polarised): 50 s on 16 vCPUs (AMD EPYC).", "Together these used 23 vCPU-minutes."]}}